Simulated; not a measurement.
{"material": "amorphous SiO₂/largely crystalline HfO₂ with an oxide layer of 75% Sn and 25% Ga", "family": "dipole layers between amorphous silica and largely crystalline hafnia", "design": {"dopant": "Sn", "codopant": "Ga", "share": 25}, "added_cations_1e14_per_cm2": {"Ga": 1.81, "Sn": 5.44}, "method": "Learned potentials made this structure. NEP89 quenched the two films, and PET-MAD relaxed them, and then, with every mass set to 25 u, melted the middle of the stack at 5000 K, held it at 3200 K for 4.5 ps, cooled it to 1400 K in 9 ps and then to 100 K, and relaxed it. r²SCAN at 500 eV (PAW, Γ point, dipole correction) then relaxed it for up to 12 steps, towards 0.12 eV/Å. Atoms tagged 0 stayed where the potentials put them, and those tagged 2 moved as one body. The undoped stacks' and crystalline oxides' values were calculated beforehand in the DFT code, with the same PAW files. A threshold shift is the vacuum step of a blank, which is the same stack with a layer of HfO₂, less this stack's.", "check_against_measurements": "This method missed its check: for six elements, differences between mean shifts were 0.32 V off, where 0.25 was allowed and predicting no change gives 0.44. That supports a large change's direction, and not its size. The other quantities are unchecked. No measured shift was compared for Ga. No measured shift was compared for Sn.", "limits": "There is no silicon channel, gate metal or fixed charge, and the layer was put at the interface by hand. The potentials have no explicit long-range electrostatics. PET-MAD's energies favour large dipoles more than r²SCAN's do, so it probably exaggerates differences between layers. The slab's free faces can set its gap. The melt's height is fixed by an assumed volume for each oxide, which the added thickness mostly repeats.", "note": "This is one small glass. Its step scatters from glass to glass by 0.6 to 1.2 V, depending on the layer, so only the mean of many is a prediction. A state's shares are as the DFT code divides it among the atoms, and another division would give other shares.", "zero_of_the_shifts": "The blank only adds HfO₂ to HfO₂, which should shift nothing, yet its vacuum step lies 0.26 ± 0.05 V from that of the stack with no layer, for an unknown cause. So the zero of these shifts is unsure by about that much, and those from the blank were mostly more negative than the measured ones.", "threshold_shift_of_all_cells_V": {"mean": 0.114, "standard_error": 0.069, "cells": 120, "mean_from_the_stack_with_no_layer": 0.375}, "r2SCAN": {"vacuum_step_hafnia_less_silica_eV": -1.188, "slab_gap_eV": 2.693, "highest_filled_state_shares": {"Si": 0.0, "O": 0.95, "Hf": 0.04, "Sn": 0.0, "Ga": 0.0}, "lowest_empty_state_shares": {"Si": 0.01, "O": 0.56, "Hf": 0.05, "Sn": 0.36, "Ga": 0.02}, "threshold_shift_V": -0.607, "largest_force_left_eV_per_angstrom": 0.063, "dopants": {"Ga": {"effective_coordination_number": 4.9, "oxygen_bond_angstrom": 1.956, "share_of_its_oxygens_on_Si": 0.0, "share_of_its_oxygens_on_Hf": 1.0}, "Sn": {"effective_coordination_number": 5.19, "oxygen_bond_angstrom": 2.052, "share_of_its_oxygens_on_Si": 0.04, "share_of_its_oxygens_on_Hf": 0.92}}, "Si_O_Si_bridges": 47, "oxygens_on_one_Si": 2, "O_O_bonds": 0}, "structure_from_the_learned_potentials": {"cell_angstrom": [10.5, 10.5, 29.0], "elements": "Si O O Si O O Si O O O O O O O O O O O Si Si O Si O O O O Si Si O O Si O O Si Si O Si O Si Si O O O O Si Si O O O O O O O Si Si O O O Si Si Si O O Si O O O Si O O O Si O O O O Hf O O O O Hf O O O O Hf O O O O O O Hf O Hf O O Hf O O O O Hf Hf Hf Hf Hf O Hf Hf Hf Hf O Hf Hf Hf O Hf O O O O Hf O Hf O O O O O O O O O O Hf O O Hf O Hf O O O O Sn O Ga O Ga Sn O Sn Sn Sn O Sn O O O O O O O O O", "tags": "00100110100011011001000010011011101100100111100001101101110010010111010111121121111211222212122221221222112121112122112211122111221212221122211211111111111111111111111", "positions_angstrom": [[9.808, 4.388, 6.001], [6.827, 3.411, 7.795], [0.1, 5.641, 9.772], [0.954, 9.727, 6.448], [6.502, 7.398, 5.452], [4.874, 6.713, 9.886], [2.998, 4.497, 9.142], [2.878, 5.903, 8.357], [8.68, 7.46, 9.79], [0.759, 0.532, 5.462], [5.803, 4.938, 6.004], [9.678, 7.114, 7.456], [5.25, 5.555, 12.239], [4.204, 1.082, 11.511], [9.866, 4.404, 7.616], [3.031, 8.359, 9.224], [9.472, 1.501, 11.919], [4.779, 7.23, 7.289], [6.358, 0.833, 6.436], [8.586, 0.328, 11.19], [8.28, 4.0, 5.606], [10.03, 7.358, 5.893], [0.396, 3.266, 5.508], [7.738, 0.859, 7.335], [6.342, 4.447, 10.141], [0.888, 8.255, 5.767], [6.811, 3.658, 6.198], [10.024, 6.91, 10.574], [2.321, 9.876, 11.326], [4.859, 0.7, 7.152], [0.1, 4.222, 9.024], [3.096, 7.319, 11.666], [5.899, 2.899, 12.194], [3.263, 0.778, 7.587], [5.823, 3.389, 9.04], [9.691, 6.447, 12.084], [3.914, 7.117, 8.632], [10.159, 9.804, 7.47], [5.741, 1.562, 11.28], [6.037, 6.415, 6.647], [4.265, 3.652, 8.614], [1.036, 0.443, 14.36], [5.882, 1.923, 9.701], [1.634, 3.725, 8.852], [4.123, 6.117, 11.218], [0.844, 1.93, 6.313], [7.196, 6.24, 7.806], [6.655, 10.052, 5.455], [10.175, 5.834, 5.326], [1.555, 1.936, 11.29], [9.965, 3.132, 10.028], [2.39, 1.992, 6.876], [0.723, 7.999, 10.58], [2.75, 0.896, 10.807], [7.415, 8.677, 5.849], [9.113, 9.544, 12.035], [10.372, 3.886, 12.508], [3.015, 0.914, 9.201], [9.21, 0.554, 7.982], [8.287, 7.394, 8.224], [0.04, 2.625, 11.469], [6.299, 2.237, 5.592], [8.869, 8.301, 5.205], [2.287, 8.368, 10.687], [10.222, 1.77, 7.513], [7.806, 4.666, 12.294], [6.984, 0.531, 11.504], [6.333, 4.403, 11.767], [7.6, 8.695, 7.492], [8.95, 0.34, 9.587], [2.43, 9.941, 7.116], [9.261, 5.071, 12.873], [6.332, 0.156, 19.903], [8.48, 8.383, 15.005], [6.334, 5.383, 20.11], [6.3, 8.969, 23.784], [2.809, 9.183, 18.332], [9.604, 7.93, 20.005], [2.802, 8.972, 23.786], [6.155, 10.25, 16.746], [7.468, 5.847, 17.796], [1.081, 6.551, 19.682], [2.911, 2.703, 19.293], [4.547, 6.566, 21.781], [9.734, 5.418, 19.962], [4.214, 0.452, 14.422], [4.545, 2.568, 23.357], [9.798, 6.53, 23.742], [1.049, 9.291, 21.972], [2.799, 3.717, 23.795], [8.689, 0.556, 14.76], [6.296, 1.276, 23.728], [9.089, 5.374, 14.435], [2.799, 10.406, 22.252], [1.041, 1.32, 21.772], [6.301, 10.407, 22.255], [4.545, 1.316, 21.772], [2.553, 7.571, 16.845], [9.8, 10.41, 22.258], [9.8, 8.974, 23.79], [9.996, 2.706, 19.954], [4.55, 9.289, 21.966], [8.049, 1.32, 21.776], [4.55, 7.822, 23.362], [1.213, 1.626, 19.695], [8.163, 1.718, 19.62], [1.046, 2.568, 23.362], [2.817, 3.961, 17.458], [6.294, 3.717, 23.785], [9.797, 9.444, 18.714], [7.952, 6.832, 19.594], [4.461, 1.006, 16.305], [8.052, 7.823, 23.363], [0.868, 8.169, 18.35], [6.297, 5.157, 22.261], [2.798, 5.158, 22.268], [4.516, 6.669, 19.666], [4.683, 8.082, 17.921], [1.05, 7.824, 23.367], [9.797, 1.278, 23.733], [7.946, 8.609, 18.01], [2.804, 0.201, 20.196], [1.143, 0.172, 18.305], [9.799, 5.16, 22.269], [8.052, 6.568, 21.78], [9.799, 9.693, 13.892], [9.787, 0.238, 20.204], [8.588, 0.604, 17.981], [8.05, 4.043, 21.975], [8.053, 9.291, 21.97], [2.794, 5.463, 20.212], [2.799, 6.529, 23.738], [6.166, 6.371, 15.489], [2.795, 1.275, 23.723], [1.048, 4.044, 21.98], [6.302, 6.527, 23.733], [4.289, 6.765, 16.02], [4.237, 0.214, 18.195], [4.544, 4.04, 21.97], [8.047, 2.571, 23.362], [9.796, 3.719, 23.794], [4.585, 1.533, 19.667], [4.529, 5.254, 18.129], [1.045, 6.571, 21.784], [2.857, 7.885, 19.841], [9.795, 6.527, 16.809], [6.335, 4.18, 18.362], [3.223, 4.835, 10.727], [10.01, 4.02, 18.579], [1.157, 5.022, 18.232], [6.13, 9.28, 18.545], [8.076, 6.468, 15.797], [5.102, 2.717, 17.436], [2.766, 9.575, 14.36], [0.691, 7.732, 16.241], [1.08, 1.024, 16.366], [3.863, 7.959, 14.503], [8.05, 10.008, 16.297], [0.962, 8.37, 14.33], [2.677, 10.116, 16.34], [0.63, 2.622, 17.587], [3.209, 5.099, 15.905], [6.274, 2.69, 19.808], [10.237, 9.649, 16.484], [6.243, 7.898, 19.891], [8.229, 3.366, 18.278], [2.78, 2.233, 16.305]]}, "structure_after_r2SCAN": {"cell_angstrom": [10.5, 10.5, 29.0], "elements": "Si O O Si O O Si O O O O O O O O O O O Si Si O Si O O O O Si Si O O Si O O Si Si O Si O Si Si O O O O Si Si O O O O O O O Si Si O O O Si Si Si O O Si O O O Si O O O Si O O O O Hf O O O O Hf O O O O Hf O O O O O O Hf O Hf O O Hf O O O O Hf Hf Hf Hf Hf O Hf Hf Hf Hf O Hf Hf Hf O Hf O O O O Hf O Hf O O O O O O O O O O Hf O O Hf O Hf O O O O Sn O Ga O Ga Sn O Sn Sn Sn O Sn O O O O O O O O O", "tags": "00100110100011011001000010011011101100100111100001101101110010010111010111121121111211222212122221221222112121112122112211122111221212221122211211111111111111111111111", "positions_angstrom": [[9.808, 4.388, 6.001], [6.827, 3.411, 7.795], [0.109, 5.634, 9.764], [0.954, 9.727, 6.448], [6.502, 7.398, 5.452], [4.873, 6.701, 9.882], [3.0, 4.497, 9.143], [2.878, 5.903, 8.357], [8.688, 7.451, 9.788], [0.759, 0.532, 5.462], [5.803, 4.938, 6.004], [9.678, 7.114, 7.456], [5.277, 5.526, 12.232], [4.222, 1.118, 11.492], [9.866, 4.404, 7.616], [3.046, 8.369, 9.204], [9.476, 1.486, 11.874], [4.779, 7.23, 7.289], [6.358, 0.833, 6.436], [8.602, 0.3, 11.167], [8.28, 4.0, 5.606], [10.03, 7.358, 5.893], [0.396, 3.266, 5.508], [7.738, 0.859, 7.335], [6.345, 4.437, 10.135], [0.888, 8.255, 5.767], [6.811, 3.658, 6.198], [10.042, 6.912, 10.554], [2.401, 9.842, 11.338], [4.859, 0.7, 7.152], [0.107, 4.218, 9.013], [3.104, 7.304, 11.64], [5.972, 2.883, 12.201], [3.263, 0.778, 7.587], [5.825, 3.379, 9.039], [9.75, 6.444, 12.073], [3.914, 7.117, 8.632], [10.159, 9.804, 7.47], [5.777, 1.548, 11.284], [6.037, 6.415, 6.647], [4.265, 3.652, 8.614], [1.302, 0.229, 14.054], [5.906, 1.919, 9.707], [1.64, 3.722, 8.849], [4.144, 6.098, 11.222], [0.844, 1.93, 6.313], [7.196, 6.24, 7.806], [6.655, 10.052, 5.455], [10.175, 5.834, 5.326], [1.559, 1.887, 11.234], [9.961, 3.102, 9.976], [2.39, 1.992, 6.876], [0.742, 8.006, 10.543], [2.781, 0.88, 10.797], [7.415, 8.677, 5.849], [9.196, 9.486, 11.897], [10.455, 3.855, 12.41], [3.032, 0.887, 9.197], [9.21, 0.554, 7.982], [8.287, 7.394, 8.224], [0.056, 2.579, 11.401], [6.299, 2.237, 5.592], [8.869, 8.301, 5.205], [2.306, 8.349, 10.657], [10.222, 1.77, 7.513], [7.871, 4.673, 12.228], [7.002, 0.492, 11.504], [6.38, 4.395, 11.757], [7.6, 8.695, 7.492], [8.941, 0.338, 9.568], [2.43, 9.941, 7.116], [9.35, 5.019, 12.794], [6.572, -0.106, 19.579], [8.659, 8.247, 14.721], [6.599, 5.1, 19.771], [6.588, 8.694, 23.443], [3.11, 9.002, 18.06], [9.861, 7.715, 19.648], [3.09, 8.697, 23.445], [6.4, 10.078, 16.431], [7.746, 5.63, 17.506], [1.412, 6.332, 19.344], [3.196, 2.469, 18.961], [4.835, 6.291, 21.441], [10.034, 5.173, 19.644], [4.486, 0.186, 14.099], [4.833, 2.293, 23.017], [10.086, 6.255, 23.402], [1.336, 9.016, 21.632], [3.086, 3.442, 23.455], [9.001, 0.436, 14.526], [6.584, 1.0, 23.388], [9.262, 5.196, 14.371], [3.087, 10.131, 21.912], [1.329, 1.046, 21.432], [6.588, 10.132, 21.915], [4.832, 1.041, 21.432], [2.844, 7.252, 16.632], [10.088, 10.135, 21.918], [10.088, 8.699, 23.45], [10.292, 2.48, 19.596], [4.838, 9.014, 21.626], [8.337, 1.044, 21.436], [4.838, 7.547, 23.022], [1.501, 1.409, 19.384], [8.456, 1.515, 19.302], [1.334, 2.293, 23.022], [3.054, 3.708, 17.086], [6.581, 3.442, 23.445], [10.06, 9.224, 18.366], [8.263, 6.559, 19.312], [4.753, 0.823, 15.958], [8.339, 7.548, 23.022], [1.193, 8.03, 18.08], [6.585, 4.882, 21.921], [3.085, 4.883, 21.928], [4.808, 6.444, 19.335], [4.961, 7.934, 17.656], [1.337, 7.55, 23.027], [10.085, 1.003, 23.393], [8.192, 8.415, 17.623], [3.082, -0.071, 19.845], [1.398, 0.014, 17.961], [10.087, 4.885, 21.928], [8.34, 6.294, 21.44], [10.05, 9.506, 13.689], [10.07, -0.001, 19.864], [8.857, 0.416, 17.671], [8.337, 3.768, 21.635], [8.341, 9.016, 21.63], [3.091, 5.211, 19.86], [3.087, 6.254, 23.398], [6.422, 6.212, 15.241], [3.082, 1.0, 23.383], [1.336, 3.769, 21.64], [6.59, 6.252, 23.393], [4.522, 6.469, 15.718], [4.459, 0.086, 17.831], [4.832, 3.765, 21.63], [8.335, 2.296, 23.022], [10.084, 3.444, 23.454], [4.862, 1.3, 19.356], [4.801, 5.081, 17.747], [1.333, 6.296, 21.444], [3.156, 7.645, 19.54], [10.042, 6.488, 16.616], [6.602, 3.961, 17.995], [3.234, 4.825, 10.726], [10.303, 3.816, 18.228], [1.432, 4.84, 17.88], [6.432, 9.027, 18.246], [8.305, 6.399, 15.634], [5.371, 2.574, 17.005], [3.033, 9.331, 14.042], [1.021, 7.545, 15.978], [1.355, 0.809, 16.035], [4.101, 7.704, 14.237], [8.285, 9.865, 16.004], [1.22, 8.138, 14.054], [2.91, 9.836, 16.022], [0.952, 2.486, 17.195], [3.451, 4.81, 15.524], [6.545, 2.437, 19.411], [10.513, 9.439, 16.15], [6.563, 7.633, 19.585], [8.514, 3.168, 17.963], [3.046, 1.98, 15.947]]}, "run_times": ["melt and quench of 2 cells with the learned potential PET-MAD, 64 runs (167 atoms): 2,105 to 6,058 s each on 4 vCPUs (AMD EPYC, Intel Xeon).", "r²SCAN relaxation, 128 runs (167 atoms): 113 to 1,350 s each on 16 vCPUs (AMD EPYC, Intel Xeon).", "HSE06 single point, 4 runs (167 atoms): 551 to 1,048 s each on 16 vCPUs (Intel Xeon)."]}